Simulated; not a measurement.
{"formula": "VCrP", "space_group": "P-62m", "property": "electric field gradients and quadrupole couplings", "method": {"name": "r²SCAN", "program": "dft", "known_error": "In our tests on 74 crystals, none a known magnet or with a U, 83 quadrupole couplings lay typically 10% from the measured ones, but small ones can be far off, and in four salts with nearly degenerate d orbitals Fe's Mössbauer splittings were mostly 1.6 to 3 times too large."}, "notes": ["The gradients are for atoms at rest. Vzz is the tensor's principal value of largest size. A coupling is the size of eQVzz/h, for the isotope's tabulated quadrupole moment Q (Stone, IAEA, INDC(NDS)-0833, 2021). A site's number counts its element's sites in the structure's order.", "The remaining notes are on the crystal's structure and ground state.", "r²SCAN puts the magnetic metals Cr, Fe and Co too low in energy beside many of their compounds, so one that has been made can seem unstable, most of all where that element is among its competing phases."], "caution": "Some of these results are doubtful; see the notes after them.", "values": {"sites": {"V": {"Vzz_1e21_V_per_m2": 2.79, "asymmetry": 0.78, "Vzz_axis": "at right angles to c", "isotope": "51V", "quadrupole_coupling_size_MHz": 3.5, "highest_NQR_line_MHz": 0.702}, "Cr": {"Vzz_1e21_V_per_m2": 2.87, "asymmetry": 0.18, "isotope": "53Cr", "quadrupole_coupling_size_MHz": 10.4, "highest_NQR_line_MHz": 5.23}, "P1": {"Vzz_1e21_V_per_m2": -1.73, "asymmetry": 0.21}, "P2": {"Vzz_1e21_V_per_m2": 0.77, "asymmetry": 0.97}}}, "structure": {"cell": {"a": 6.25, "c": 3.142}, "sites": [["V", "3f", 0.4017, 0, 0], ["Cr", "3g", 0.7429, 0, 0.5], ["P", "1a", 0, 0, 0], ["P", "2d", "1/3", "2/3", 0.5]], "relaxed_in": "r²SCAN", "starting_structure": "a calculated one from the Open Quantum Materials Database"}, "ground_state": {"method": "r²SCAN", "program": "dft", "energy_above_hull_meV_per_atom": 17, "magnetic_order": "antiferromagnetic", "kind_of_order_is_decided_in_this_method": false}, "notes_on_the_results": {"notes": ["By Löwdin's projections, V's d orbitals hold 4.03 electrons, and dxy + dx²−y² − (dxz + dyz)/2 − dz² is +0.06, with z along the axis of Vzz. These counts move charge from anions to cations, so they compare only between sites with like neighbours, and to about 0.03 electron. A positive imbalance makes Vzz more positive, but uneven p orbitals, which aren't counted, often outweigh it.", "At Cr, P1 and P2, a coarser mesh of k-points may change the gradient by up to a quarter, or by 0.04 × 10²¹ V/m² where it is small.", "The gradients are those of the magnetic state, whose order, uneven filling of the orbitals or slight distortion can give a site a gradient or an asymmetry that the structure's symmetry forbids. Where it makes a site's atoms differ, the largest is given. Vzz runs from +2.54 to +2.87 at Cr. An NQR line leaves out the hyperfine field of that order, which would split it.", "Where the asymmetry is near 1, Vzz's sign and axis say little.", "The remaining notes are on the crystal's structure and ground state.", "The magnetic order is undecided, since the lowest states are too close to rank with confidence. DFT often gives a metal weak moments that the real one lacks, so this one's may not be real.", "In its magnetic order, a distortion shifts atoms by up to 0.03 Å, which is averaged out in the structure that is given."]}, "run_times": {"this_property": ["r²SCAN single point with electric field gradients, 2 runs (18 atoms, spin-polarised): 89 s (384 k-points) and 2.7 min (900 k-points) on 16 vCPUs (AMD EPYC).", "r²SCAN single point (18 atoms, 512 k-points, spin-polarised): 2.2 min on 16 vCPUs (AMD EPYC).", "Together these used 1.7 vCPU-hours."]}}